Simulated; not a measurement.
{"formula": "AgBSe2", "space_group": "I-42d", "property": "infrared spectrum", "method": {"name": "r²SCAN, from the harmonic vibrations at Γ and the Born charges", "program": "dft", "known_error": "In our tests of r²SCAN on 200 measured infrared and Raman lines of 41 crystals, half of the frequencies were within 1.6% and nine in ten within 7%, soft ones worst, but no intensity was compared with a measurement."}, "notes": ["By symmetry, the optical modes are A1 + 3B1, seen in Raman spectra alone; 3B2 + 6E, seen in both Raman and infrared spectra; and 2A2, seen in neither.", "Only a few kinds of bond are examined in naming a mode's motion, so it may also stretch others.", "The lines are at their harmonic, transverse frequencies. Stability away from Γ wasn't calculated. Intensities are areas, averaged over directions and for a mole of the formula as it's written. A relative one has the largest as 100, and is null where symmetry forbids the line. Brackets give the direction of the field that is absorbed. Only the main shares of the kinetic energy are given.", "The remaining notes are on the crystal's structure and ground state.", "r²SCAN puts Cu's and Ag's filled d levels too high, so such a compound's gap is typically 0.6 to 1.1 eV too narrow, and can close."], "caution": "Some of these results are doubtful; see the notes after them.", "structure": {"cell": {"a": 5.79, "c": 9.119}, "sites": [["Ag", "4a", 0, 0, 0], ["B", "4b", 0, 0, 0.5], ["Se", "8d", 0.3302, 0.25, 0.125]], "relaxed_in": "r²SCAN", "starting_structure": "a calculated one from the Alexandria database"}, "values": {"infrared_active_lines": 9, "strongest_line_cm-1": 578, "its_intensity_km_per_mol": 481, "total_intensity_km_per_mol": 1098, "highest_polar_longitudinal_frequency_cm-1": 596, "lines": [{"frequency_cm-1": 27, "symmetry": "E (⊥ c)", "relative_intensity": 0, "raman_active": true, "kinetic_energy": "Ag 66%, Se 33%"}, {"frequency_cm-1": 59, "symmetry": "B1", "relative_intensity": null, "raman_active": true, "kinetic_energy": "Ag 97%"}, {"frequency_cm-1": 80, "symmetry": "B2 (∥ c)", "relative_intensity": 1, "raman_active": true, "kinetic_energy": "Ag 57%, Se 37%"}, {"frequency_cm-1": 112, "symmetry": "E (⊥ c)", "relative_intensity": 9, "raman_active": true, "kinetic_energy": "Ag 58%, Se 38%"}, {"frequency_cm-1": 160, "symmetry": "E (⊥ c)", "relative_intensity": 1, "raman_active": true, "kinetic_energy": "Se 68%, Ag 31%"}, {"frequency_cm-1": 168, "symmetry": "A2", "relative_intensity": null, "raman_active": false, "kinetic_energy": "Se 100%"}, {"frequency_cm-1": 193, "symmetry": "B2 (∥ c)", "relative_intensity": 3, "raman_active": true, "kinetic_energy": "Se 92%"}, {"frequency_cm-1": 201, "symmetry": "A1", "relative_intensity": null, "raman_active": true, "kinetic_energy": "Se 100%"}, {"frequency_cm-1": 209, "symmetry": "E (⊥ c)", "relative_intensity": 0, "raman_active": true, "kinetic_energy": "Se 90%"}, {"frequency_cm-1": 227, "symmetry": "B1", "relative_intensity": null, "raman_active": true, "kinetic_energy": "Se 96%"}, {"frequency_cm-1": 245, "symmetry": "A2", "relative_intensity": null, "raman_active": false, "kinetic_energy": "Se 100%"}, {"frequency_cm-1": 444, "symmetry": "B2 (∥ c)", "relative_intensity": 59, "raman_active": true, "kinetic_energy": "B 86%", "motion": "stretches B–Se"}, {"frequency_cm-1": 491, "symmetry": "E (⊥ c)", "relative_intensity": 55, "raman_active": true, "kinetic_energy": "B 93%", "motion": "stretches B–Se"}, {"frequency_cm-1": 539, "symmetry": "B1", "relative_intensity": null, "raman_active": true, "kinetic_energy": "B 99%", "motion": "stretches B–Se"}, {"frequency_cm-1": 578, "symmetry": "E (⊥ c)", "relative_intensity": 100, "raman_active": true, "kinetic_energy": "B 94%", "motion": "stretches B–Se"}]}, "ground_state": {"method": "r²SCAN", "program": "dft", "energy_above_hull_meV_per_atom": 54, "magnetic_order": "none"}, "notes_on_the_results": {"notes": ["The Born charges, as means over directions and each element's atoms, are 1.20 for Ag, 1.79 for B and −1.49 for Se. A line's dipole needn't follow from the mean Born charges, since their principal values run from −2.04 to −1.03 for Se.", "The stiffness against its softest strain is too small, or too uncertain, to tell whether the structure is mechanically stable."]}, "run_times": {"this_property": ["r²SCAN DFPT Γ-point phonons, permittivity and Born charges with their ground state (8 atoms, 5×5×5 k-mesh, further k-points of its own for the field's response): 32 s on 16 vCPUs (AMD EPYC)."]}}